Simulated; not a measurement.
{"material": "amorphous Sn₀.₈Hf₀.₂O₂ on GaN", "family": "amorphous insulators on GaN and silicon carbide", "design": {"channel": "GaN", "host": "Sn", "guest": "Hf", "share": 0.2, "nitrogen": 0}, "what": "one cell of amorphous Sn₀.₈Hf₀.₂O₂", "formula": "Hf7Sn28O70", "method": "Quenched from the melt with the learned potential PET-MAD, which also gave the vibrations, and relaxed with its cell in r²SCAN (our DFT code). The gap with vibrations is from one snapshot, so its difference from the gap at rest is noisy. A gap is at Γ. It passes over one filled level for every 20 anions, and up to as many empty ones that are spread over fewer than ten atoms. The optical permittivity is from r²SCAN in VASP.", "check_against_measurements": {"summary": "Barriers for holes were compared with 18 photoemission values from three groups, mostly of simple oxides on GaN. A change of insulator within one group's values was 0.63 eV off, against 1.03 eV for predicting no change, but among the metal oxides alone it was hardly better than predicting no change. Barriers for electrons failed the same check (1.6 eV off, no better than no change), and oxynitrides, the interface's own dipole and the other properties are unchecked.", "properties": {"barrier for holes": {"bar": "missed, with an error in a change of 0.63 eV, where 0.5 was allowed and predicting no change gives 1.03", "least_change_taken_as_resolved": "0.65 eV"}}, "failed": {"barrier for electrons": "an error in a change of 1.63 eV, against a bar of 0.50 and 1.60 for predicting no change"}}, "known_limit": "Against 12 measured cases on GaN and SiC, ten of this method's conduction edges were within about 0.8 eV, as often high as low. MgO's was about 3 eV too low, and that of an oxide of Al and Ti 1.5 eV too high. So a change in the barrier for electrons between insulators was no better than predicting none.", "caveats": ["By our own rule, a cell is partly crystallised if its cations' strongest Bragg peak is over half a perfect crystal's. Glassy ones have 0.15 to 0.4 of it, and some lie between.", "The hybrid's gaps of these glasses can miss those of real films by about 2 eV either way. Silica's is 9.9 eV against a measured 8.9 (Afanas'ev and Stesmans, 2000), and MgO's barriers on GaN are 2.3 eV for holes and 0.1 for electrons, against a measured 1.2 and 2.8 (Supardan and colleagues, 2019)."], "quench_ps": 13.8, "partly_crystallised": false, "density_g_cm3": 6.975, "optical_permittivity_zz": 4.168, "gap_ev": {"r2scan": 2.092, "hse06": 3.098, "dielectric_dependent_pbe0": 3.74, "dielectric_dependent_pbe0_with_vibrations": 3.585}, "cations": {"Hf": {"anions_around": 6.429, "median_bond_angstrom": 2.133}, "Sn": {"anions_around": 5.857, "median_bond_angstrom": 2.068}}, "largest_force_left_ev_angstrom": 0.049, "structure_from_learned_potential": {"lattice_angstrom": [[11.055, 0.0, 0.0], [0.0, 11.055, 0.0], [0.0, 0.0, 11.055]], "sites_fractional": [["O", 0.6274, 0.3554, 0.4691], ["Sn", 0.2736, 0.0305, 0.1592], ["Sn", 0.8522, 0.0339, 0.739], ["O", 0.3558, 0.3273, 0.6165], ["Hf", 0.8821, 0.7226, 0.6168], ["O", 0.1455, 0.8514, 0.388], ["O", 0.2089, 0.7174, 0.046], ["Hf", 0.589, 0.5156, 0.0092], ["O", 0.6613, 0.7868, 0.2348], ["O", 0.3169, 0.4394, 0.3833], ["Sn", 0.8158, 0.7738, 0.1388], ["O", 0.2049, 0.3522, 0.1505], ["O", 0.8939, 0.2344, 0.1883], ["Sn", 0.1132, 0.1129, 0.8789], ["O", 0.7544, 0.8569, 0.9821], ["O", 0.9525, 0.0471, 0.3814], ["O", 0.8156, 0.5077, 0.3128], ["O", 0.6399, 0.2784, 0.6932], ["O", 0.9535, 0.7189, 0.2569], ["Sn", 0.6091, 0.2396, 0.0866], ["O", 0.1366, 0.5775, 0.2274], ["O", 0.2955, 0.7618, 0.8315], ["Sn", 0.9862, 0.5445, 0.3263], ["O", 0.4665, 0.0829, 0.6498], ["O", 0.8667, 0.4083, 0.8669], ["O", 0.0761, 0.5784, 0.8956], ["O", 0.0144, 0.1287, 0.0374], ["Sn", 0.7954, 0.9462, 0.4147], ["O", 0.1519, 0.1288, 0.2567], ["O", 0.6255, 0.4432, 0.8559], ["O", 0.8495, 0.2517, 0.4221], ["Sn", 0.1501, 0.5029, 0.0535], ["Sn", 0.3261, 0.2899, 0.0213], ["Sn", 0.1406, 0.7628, 0.2194], ["O", 0.8004, 0.6352, 0.8009], ["O", 0.3694, 0.9853, 0.324], ["O", 0.3782, 0.9034, 0.0913], ["O", 0.9573, 0.7355, 0.0122], ["Sn", 0.7119, 0.2118, 0.5359], ["O", 0.8504, 0.3209, 0.6323], ["Sn", 0.7479, 0.4386, 0.7271], ["O", 0.9959, 0.1048, 0.6201], ["O", 0.0483, 0.7097, 0.7084], ["O", 0.3975, 0.2132, 0.4209], ["O", 0.0036, 0.614, 0.496], ["O", 0.5891, 0.0548, 0.1571], ["Sn", 0.0771, 0.9913, 0.4997], ["Hf", 0.146, 0.5957, 0.6103], ["O", 0.2912, 0.7071, 0.5703], ["O", 0.7524, 0.7789, 0.4818], ["Sn", 0.3153, 0.1492, 0.5811], ["Sn", 0.5277, 0.1758, 0.7861], ["O", 0.1597, 0.1946, 0.4809], ["O", 0.7692, 0.0467, 0.5808], ["Sn", 0.1064, 0.7651, 0.8895], ["Sn", 0.7767, 0.3402, 0.2798], ["O", 0.9432, 0.8735, 0.5346], ["Sn", 0.4583, 0.4098, 0.4836], ["O", 0.1025, 0.4118, 0.639], ["O", 0.0614, 0.3817, 0.3815], ["Sn", 0.0036, 0.2842, 0.5395], ["Sn", 0.4085, 0.6587, 0.7212], ["O", 0.7528, 0.1583, 0.0065], ["O", 0.5159, 0.6465, 0.88], ["O", 0.4995, 0.5435, 0.6069], ["Sn", 0.6125, 0.6651, 0.5188], ["Sn", 0.9847, 0.0682, 0.2034], ["O", 0.1136, 0.9273, 0.1473], ["O", 0.5008, 0.7968, 0.4365], ["Hf", 0.8987, 0.2717, 0.9999], ["O", 0.5531, 0.5674, 0.3737], ["O", 0.8403, 0.9437, 0.2178], ["Sn", 0.8961, 0.5691, 0.9501], ["Hf", 0.6423, 0.9988, 0.9934], ["O", 0.7425, 0.6191, 0.0453], ["Hf", 0.2279, 0.2942, 0.3225], ["Sn", 0.3228, 0.843, 0.4419], ["Sn", 0.2395, 0.3588, 0.7647], ["O", 0.2082, 0.1713, 0.73], ["O", 0.1336, 0.3048, 0.9087], ["O", 0.6123, 0.2631, 0.2648], ["O", 0.3214, 0.7384, 0.2868], ["Sn", 0.5043, 0.1097, 0.3098], ["O", 0.2512, 0.9746, 0.5567], ["O", 0.9722, 0.4517, 0.0764], ["Sn", 0.5039, 0.7076, 0.2692], ["O", 0.8159, 0.853, 0.7379], ["O", 0.9327, 0.1601, 0.8374], ["O", 0.3752, 0.1894, 0.1872], ["O", 0.2747, 0.5352, 0.7286], ["Hf", 0.3948, 0.7647, 0.9891], ["O", 0.5648, 0.7582, 0.6773], ["O", 0.2996, 0.4692, 0.9648], ["O", 0.7569, 0.572, 0.592], ["O", 0.391, 0.2902, 0.846], ["O", 0.7287, 0.3819, 0.0907], ["O", 0.0716, 0.9368, 0.8428], ["O", 0.5149, 0.1408, 0.9606], ["Sn", 0.6706, 0.7724, 0.8315], ["O", 0.2598, 0.1127, 0.9933], ["O", 0.6789, 0.0478, 0.8128], ["O", 0.5333, 0.8715, 0.9122], ["O", 0.6504, 0.0675, 0.407], ["O", 0.4887, 0.3725, 0.0696], ["O", 0.4782, 0.6426, 0.1036]]}, "structure_after_r2scan": {"lattice_angstrom": [[10.887, -0.067, 0.229], [-0.067, 10.913, 0.098], [0.229, 0.098, 11.414]], "sites_fractional": [["O", 0.6255, 0.3515, 0.46], ["Sn", 0.2795, 0.0321, 0.1578], ["Sn", 0.8491, 0.0459, 0.731], ["O", 0.351, 0.327, 0.6082], ["Hf", 0.8828, 0.7271, 0.6235], ["O", 0.145, 0.8522, 0.3862], ["O", 0.2067, 0.717, 0.0509], ["Hf", 0.5897, 0.5156, 0.0107], ["O", 0.6666, 0.779, 0.2409], ["O", 0.3231, 0.4354, 0.3749], ["Sn", 0.8169, 0.7758, 0.1354], ["O", 0.2041, 0.3513, 0.1489], ["O", 0.8928, 0.2312, 0.1857], ["Sn", 0.1175, 0.1095, 0.8845], ["O", 0.7437, 0.856, 0.9853], ["O", 0.9504, 0.0443, 0.3782], ["O", 0.8145, 0.5053, 0.3118], ["O", 0.6305, 0.292, 0.6868], ["O", 0.9533, 0.72, 0.2549], ["Sn", 0.6055, 0.2388, 0.0885], ["O", 0.1357, 0.5759, 0.2311], ["O", 0.3, 0.7563, 0.8366], ["Sn", 0.9838, 0.5487, 0.3364], ["O", 0.4678, 0.0899, 0.6559], ["O", 0.8719, 0.4073, 0.8644], ["O", 0.0808, 0.5787, 0.8998], ["O", 0.0125, 0.1251, 0.0365], ["Sn", 0.7932, 0.9465, 0.4159], ["O", 0.1508, 0.126, 0.2574], ["O", 0.6282, 0.4337, 0.865], ["O", 0.8483, 0.2538, 0.4219], ["Sn", 0.1495, 0.5099, 0.0605], ["Sn", 0.3229, 0.3001, 0.0126], ["Sn", 0.1428, 0.7639, 0.2234], ["O", 0.8005, 0.6369, 0.8047], ["O", 0.3709, 0.9764, 0.3172], ["O", 0.3806, 0.9009, 0.0877], ["O", 0.9556, 0.7384, 0.0091], ["Sn", 0.7073, 0.216, 0.5378], ["O", 0.849, 0.3201, 0.6317], ["Sn", 0.7503, 0.4383, 0.7328], ["O", 0.992, 0.1091, 0.6129], ["O", 0.0455, 0.7055, 0.7107], ["O", 0.4, 0.2043, 0.4213], ["O", 0.0049, 0.616, 0.4995], ["O", 0.5849, 0.0526, 0.1519], ["Sn", 0.0788, 0.9985, 0.4911], ["Hf", 0.1444, 0.5955, 0.6116], ["O", 0.292, 0.7067, 0.5724], ["O", 0.7568, 0.7785, 0.4851], ["Sn", 0.3177, 0.1453, 0.5795], ["Sn", 0.5245, 0.1837, 0.7883], ["O", 0.161, 0.1905, 0.476], ["O", 0.7589, 0.0485, 0.5816], ["Sn", 0.1115, 0.7623, 0.8915], ["Sn", 0.7767, 0.3359, 0.2786], ["O", 0.947, 0.8775, 0.541], ["Sn", 0.458, 0.4133, 0.4788], ["O", 0.1006, 0.408, 0.6353], ["O", 0.0627, 0.3835, 0.3825], ["Sn", 0.0028, 0.2863, 0.5334], ["Sn", 0.4083, 0.6548, 0.7256], ["O", 0.7514, 0.1583, 0.0049], ["O", 0.5198, 0.644, 0.8821], ["O", 0.4941, 0.5419, 0.6058], ["Sn", 0.6114, 0.6661, 0.5205], ["Sn", 0.9852, 0.0667, 0.2022], ["O", 0.1175, 0.9277, 0.1487], ["O", 0.502, 0.7946, 0.435], ["Hf", 0.8995, 0.2708, 0.9991], ["O", 0.5544, 0.5651, 0.38], ["O", 0.8415, 0.9426, 0.2172], ["Sn", 0.8963, 0.5681, 0.9493], ["Hf", 0.6345, 0.0015, 0.9884], ["O", 0.7437, 0.617, 0.0481], ["Hf", 0.2348, 0.2903, 0.3154], ["Sn", 0.3216, 0.8388, 0.4398], ["Sn", 0.234, 0.3524, 0.7542], ["O", 0.2075, 0.1649, 0.7292], ["O", 0.1387, 0.3059, 0.9069], ["O", 0.61, 0.2605, 0.2616], ["O", 0.3218, 0.7307, 0.2916], ["Sn", 0.5065, 0.1041, 0.3089], ["O", 0.2515, 0.9721, 0.5514], ["O", 0.9712, 0.45, 0.0713], ["Sn", 0.5052, 0.7017, 0.272], ["O", 0.8136, 0.8606, 0.7396], ["O", 0.939, 0.154, 0.8383], ["O", 0.377, 0.1898, 0.1932], ["O", 0.2681, 0.5334, 0.7308], ["Hf", 0.3946, 0.758, 0.9922], ["O", 0.565, 0.756, 0.6789], ["O", 0.3073, 0.4873, 0.9767], ["O", 0.7552, 0.575, 0.6013], ["O", 0.3876, 0.3019, 0.8398], ["O", 0.73, 0.3803, 0.0909], ["O", 0.0906, 0.9335, 0.8474], ["O", 0.51, 0.1501, 0.9601], ["Sn", 0.668, 0.7735, 0.8311], ["O", 0.2622, 0.1188, 0.9975], ["O", 0.6774, 0.063, 0.813], ["O", 0.5283, 0.8748, 0.9038], ["O", 0.651, 0.0627, 0.4028], ["O", 0.4846, 0.3721, 0.0721], ["O", 0.4839, 0.6457, 0.1075]]}, "run_times": ["r²SCAN and HSE06 on the channel's crystal in our DFT code (4 atoms): 11 s on 16 vCPUs (Intel Xeon).", "melt, quench and vibrations of the glass with PET-MAD, 6 runs (105 atoms): 2,421 to 2,535 s each on 4 vCPUs (AMD EPYC).", "r²SCAN relaxation of the glass in our DFT code, 6 runs (105 atoms): 154 to 639 s each on 16 vCPUs (AMD EPYC, Intel Xeon).", "levels of the glass in our DFT code, once with HSE06 and twice with dielectric-dependent PBE0, 6 runs (105 atoms): 308 to 719 s each on 16 vCPUs (AMD EPYC, Intel Xeon).", "melt and quench of the insulator on the channel with PET-MAD, 10 runs (297 atoms): 724 to 1,535 s each on 16 vCPUs (AMD EPYC, Intel Xeon).", "r²SCAN relaxation of the stack in our DFT code, 10 runs (387 atoms): 436 to 2,059 s each on 16 vCPUs (AMD EPYC, Intel Xeon)."]}